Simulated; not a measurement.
{"formula": "VFe5Al4", "space_group": "P4/mmm", "property": "magnetic moments under pressure", "method": {"name": "r²SCAN, from cells of slightly less and more volume with the shape and atoms relaxed, at 0 K", "program": "dft", "known_error": "In our tests of r²SCAN on three strongly magnetic metals, the net moment's fall with pressure was within 12% of the measured one in two of them, but three times too small in YFe₂, and in 29 crystals whose d ln m/d ln V was 1 or more, another meta-GGA found no magnetic order in half, and typically differed by a factor of two in the rest."}, "notes": ["The remaining notes are on the crystal's structure and ground state.", "r²SCAN puts the magnetic metals Cr, Fe and Co too low in energy beside many of their compounds, so one that has been made can seem unstable, most of all where that element is among its competing phases.", "r²SCAN can give a metal moments that are too large, or that the real one lacks, and can choose the wrong order."], "caution": "The crystal's structure or ground state is in some doubt; see the notes after the results.", "structure": {"cell": {"a": 2.765, "c": 16.189}, "sites": [["V", "1a", 0, 0, 0], ["Fe", "1d", 0.5, 0.5, 0.5], ["Fe", "2h", 0.5, 0.5, 0.085], ["Fe", "2h", 0.5, 0.5, 0.2845], ["Al", "2g", 0, 0, 0.1789], ["Al", "2g", 0, 0, 0.3923]], "relaxed_in": "r²SCAN", "starting_structure": "a calculated one from the Alexandria database"}, "values": {"log_moment_slope_with_log_volume": 0.9, "hydrostatic_bulk_modulus_GPa": 158}, "ground_state": {"method": "r²SCAN", "program": "dft", "energy_above_hull_meV_per_atom": 65, "magnetic_order": "ferrimagnetic", "kind_of_order_is_decided_in_this_method": false}, "notes_on_the_results": {"notes": ["With 2% less and more volume (steps of 0.02 in ln V), and the shape and atoms relaxed, in the same magnetic order, the pressure changes by +3.28 and −3.03 GPa, which is a bulk modulus of 158 GPa. Each 1% of volume changes a by 0.28% and c by 0.45%.", "The integral of the spin density's size, which is 0.89 μB per atom, changes by −1.88% when squeezed and by +1.73% when stretched, so d ln m/d ln V is 0.90. The net moment changes by −0.009 and +0.006 μB per formula unit.", "The remaining notes are on the crystal's structure and ground state.", "The magnetic order is undecided, since the lowest states are too close to rank with confidence."]}, "run_times": {"this_property": ["r²SCAN relaxation in a fixed cell, 5 runs (10 atoms, 676 k-points, spin-polarised): from 15 s (2 steps) to 31 s (3 steps) on 16 vCPUs (AMD EPYC), summing to 2.0 min."]}}